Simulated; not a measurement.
{"formula": "Cu2ZnSiS4", "space_group": "Pmn2_1", "property": "relaxed structure and ground state", "method": {"name": "PBE", "program": "dft", "in_general": "The crystal is relaxed with density functional theory in a plane-wave PAW code, using PBE, a GGA functional, with spin. DFT starts from a learned potential's guess (PET-MAD or PET-OMat) where that lies near the starting structure, and from the starting structure too where the guess goes far. A few collinear magnetic orders are tried wherever a moment survives, and the relaxation keeps the starting symmetry unless such an order lowers it. All this is at 0 K, for perfectly ordered crystals, without zero-point energy, spin–orbit coupling, a Hubbard U or long-range dispersion forces."}, "structure": {"cell": {"a": 7.384, "b": 6.466, "c": 6.164}, "sites": [["Cu", "4b", 0.248, 0.1725, 0], ["Zn", "2a", 0, 0.3491, 0.4908], ["Si", "2a", 0, 0.6703, 0.9896], ["S", "2a", 0, 0.3551, 0.8749], ["S", "2a", 0, 0.6815, 0.341], ["S", "4b", 0.2367, 0.8346, 0.8714]], "relaxed_in": "PBE", "starting_structure": "a measured one from the Crystallography Open Database", "before_relaxation": {"space_group": "Pmn2_1", "cell": {"a": 7.437, "b": 6.4, "c": 6.139}, "sites": [["Cu", "4b", 0.2474, 0.1743, 0], ["Zn", "2a", 0, 0.3475, 0.496], ["Si", "2a", 0, 0.6743, 0.9921], ["S", "2a", 0, 0.3611, 0.874], ["S", "2a", 0, 0.6784, 0.3411], ["S", "4b", 0.2373, 0.8276, 0.8783]]}}, "values": {"volume_Å3_per_atom": 18.39, "density_g_per_cm3": 3.94, "formation_energy_eV_per_atom": -0.557, "band_gap_eV": 1.23, "least_direct_gap_eV": 1.23, "magnetic_order": "none"}, "measured": ["Measured at an unlisted temperature: a = 7.437 Å, b = 6.400 Å and c = 6.139 Å (Rosmus and Aitken, Acta Crystallographica E, 2011; COD 2229829). The relaxed volume is 0.7% larger. In the measured cell, the relaxed fractional coordinates put every atom within 0.06 Å of its measured place."], "notes_on_the_results": {"notes": ["Relaxed Cu₂ZnSiS₄: space group Pmn2_1, 16 atoms in the primitive cell, 18.39 Å³ per atom, 3.94 g/cm³", "Neighbours: Cu has 4 S (1 at 2.29, 2 at 2.31 and 1 at 2.33 Å) [CuS₄ tetrahedron, angles 106 to 113°]. Zn has 4 S (1 at 2.34, 1 at 2.37 and 2 at 2.39 Å) [ZnS₄ tetrahedron]. Si has 4 S (1 at 2.16 and 3 at 2.17 Å) [SiS₄ tetrahedron]. S1 has 1 Si at 2.16 Å, 2 Cu at 2.31 Å and 1 Zn at 2.37 Å. S2 has 1 Si at 2.17 Å, 2 Cu at 2.31 Å and 1 Zn at 2.34 Å. S3 has 1 Si at 2.17 Å, 2 Cu at 2.29 and 2.33 Å and 1 Zn at 2.39 Å. The shortest Cu–Zn distance is 3.61 Å, Cu–Cu 3.66 Å, Cu–Si 3.69 Å and Zn–Si 3.69 Å.", "Formation energy: −0.557 eV per atom, from fcc Cu (space group Fm-3m), hcp Zn (space group P6_3/mmc), Si (space group Fd-3m) and orthorhombic S₈ (space group Fddd).", "Magnetism: no moments survive from a start with parallel spins.", "Band gap (PBE): 1.23 eV, direct, at Γ."]}, "run_times": {"this_calculation": ["PBE single point, 2 runs (16 atoms): 16 s (36 k-points, spin-polarised) and 18 s (150 k-points) on 4 vCPUs (AMD EPYC).", "PBE relaxation (16 atoms, 36 k-points, 5 steps): 17 s on 4 vCPUs (AMD EPYC).", "PBE single point with band energies, 2 runs (16 atoms, 36 k-points): 8 s (bands at 4 k-points) and 27 s (bands at 72 k-points) on 4 vCPUs (AMD EPYC).", "Together these used 5.7 vCPU-minutes."]}}